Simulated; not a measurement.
{"formula": "SrV(BO3)2", "space_group": "P-1", "property": "Bader charges", "method": {"name": "r²SCAN+U (U = 1 eV on V), with Bader's analysis of the density", "program": "our DFT code", "known_error": "In our tests on over 100 crystals, our DFT code's and VASP's mean charges of an element differed by 0.01 e in the median, and by about 0.3 e at most, in perchlorates, where our DFT code's match a calculation with all the electrons."}, "notes": ["Sites are numbered by element in the order of the structure's list, and are given only where an element's atoms differ by 0.05 e or more.", "A Bader charge is not an oxidation state: in a salt it's usually smaller, and in an alloy it also counts how the atoms share the space.", "Our own script averages the atoms' charges, and gives any maximum of the density on a bond between two like atoms of a non-metal or metalloid to those atoms.", "The remaining notes are on the crystal's structure and ground state.", "r²SCAN+U can choose the wrong magnetic order, or give one to a crystal that really has none.", "A U can give moments to a compound with one d electron that really has none, as it does the metal SrVO₃, and VO₂, whose ions really pair."], "structure": {"cell": {"a": 4.848, "b": 4.849, "c": 6.019, "alpha": 90, "beta": 112.95, "gamma": 118.79}, "sites": [["Sr", "1a", 0, 0, 0], ["V", "1g", 0, 0.5, 0.5], ["B", "2i", 0.4682, 0.2296, 0.6992], ["O", "2i", 0.218, 0.5242, 0.2837], ["O", "2i", 0.2242, 0.3028, 0.6992], ["O", "2i", 0.408, 0.9274, 0.7133]], "relaxed_in": "r²SCAN+U (U = 1 eV on V)", "starting_structure": "a calculated one from the Alexandria database"}, "values": {"mean_charges_e": {"Sr": 1.7, "V": 2.31, "B": 2.42, "O": -1.47}, "charges_of_unlike_sites_e": {"O1": -1.48, "O2": -1.44, "O3": -1.51}, "mean_basin_volumes_Å3": {"Sr": 16.8, "V": 6.8, "B": 1.6, "O": 14.1}}, "ground_state": {"method": "r²SCAN+U", "program": "our DFT code", "energy_above_hull_meV_per_atom": 47, "magnetic_order": "antiferromagnetic"}, "run_times": {"this_property": ["Our DFT code, r²SCAN+U single point with Bader charges (20 atoms, 168 k-points, spin-polarised): 52 s on 16 vCPUs (AMD EPYC)."]}}